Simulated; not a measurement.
{"step": "MoCl4* + B* → MoCl3* + BCl*", "face": "Mo(111)", "about": "Part of a network of reactions for the thermal atomic layer deposition of Mo on itself. The slab was cut from the crystal at rev-vdW-DF2's lattice (a = 3.149 Å), and is 9.7 Å thick, with its lowest 50% of atoms held. In rev-vdW-DF2 its surface energy is 8% above that of the lowest face that was tried, (110). In rev-vdW-DF2's tests of this slab with Cl, CO and an adatom, a finer k-mesh than the energies' moved an energy of adsorption by up to 0.03 eV (1.5%), a wider cell (where the site was the same) by 0.010 eV (0.6%), and more held layers by 0.06 eV (3.7%), where the percentages are of those energies' mean size.", "method": "Plane-wave PAW DFT in our DFT code. rev-vdW-DF2 made the structures and vibrations, from starts that learned potentials proposed, and r²SCAN+rVV10, optB88-vdW and RPBE are single points on those structures. optB88-vdW is close kin to rev-vdW-DF2, so their agreement shows little, and RPBE has no dispersion, so it binds large fragments too weakly. A star marks what is adsorbed. Each fragment is alone in its cell on a clean face, where a film that grows is crowded and rough. Energies are electronic, with no zero-point energy unless they say so. The slab is Mo84, with its lowest 42 atoms held, in a cell of 1.20 nm² by 25 Å, with a dipole correction. Its k-mesh is 2×2 shifted for structures and 3×3 shifted for energies, which are extrapolated from a Gaussian smearing of 0.2 eV. Each energy had a search for lower electronic states. rev-vdW-DF2's also tested for a magnet, and the other methods have spin only where it found one. Reactants and products are each at their lowest found, and apart, from runs that aren't among those timed here. For a metal complex that any cycle doses, a whole silane, H2, O2, O3 and N2O, that is only among the forms in which it lands from the gas.", "search": "The learned potential PET-MAD began 36 scans and 80 guesses with the bonds half made, and refined the lowest.", "known_errors": ["Against 9 binding energies of H, O and small molecules on Ru, Rh and Ir, derived from measurements, the mean absolute error was 0.33 eV (29% of the mean size) in rev-vdW-DF2, 0.49 (43%) in r²SCAN+rVV10, 0.33 (29%) in optB88-vdW and 0.29 (25%) in RPBE. In rev-vdW-DF2, all of them were too strong. RPBE's error is mostly that of NH₃ and two alkanes, which it binds too weakly or not at all. In rev-vdW-DF2, 7 differences between them of over 0.2 eV (0.61 on average) were 25% off, and 100% had the right sign. So rev-vdW-DF2 missed our pass mark (0.2 eV and 25%, with differences under 50% off and 85% right in sign). Trends between faces are barely tested. No measured case had a halogen, a precursor or a large ligand, or was on Mo or a compound.", "In all 26 whole reactions that were checked against tabulated enthalpies (of metal halides, carbonyls and RuO₄), all four methods put the way from the gaseous precursor to the film too far uphill, by a mean 1.6 to 1.9 eV a molecule (47% to 57% of the mean size). Their spread doesn't show this error, and how it's shared among the steps is unknown.", "A random 162 steps were searched again on PET-MAD alone, about three times as hard and from another seed. In rev-vdW-DF2 its top was over 0.1 eV lower (about 14% of a typical barrier) in 24, and that much higher in 11. Only 10 of the lower ones were converged saddles that lead to the products, and those were at most 0.5 eV lower.", "As a test of the program alone, VASP made r²SCAN+rVV10 single points on the same structures for 1099 steps of smaller fragments without spin. Its barriers differed from our DFT code's by a mean 0.004 eV (0.6% of their mean size), and by at most 0.03."], "outcome": "Its barrier is unknown, which doesn't show that the step is slow. The search with the potential found no path from these reactants to these products.", "reaction_energy_eV": {"rev-vdW-DF2": -1.35, "r²SCAN+rVV10": -1.34, "optB88-vdW": -1.21, "RPBE": -1.53, "range": "0.32 eV, 24% of their mean size (0.14 eV without RPBE)", "signs": "agree"}, "run_times": ["a search for a fragment's poses with the learned potential PET-MAD (89 atoms): 819 s on 16 vCPUs (Intel Xeon).", "a search for a step's saddles with the learned potential PET-MAD (90 atoms): 2,700 s on 16 vCPUs (Intel Xeon)."]}